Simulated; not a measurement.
{"formula": "P4N3Cl11", "space_group": "R3", "property": "relaxed structure and formation energy", "method": {"name": "r²SCAN+rVV10", "program": "dft", "known_error": "On crystals of molecules or chains in our tests, it missed measured formation enthalpies by 0.07 eV per atom and volumes by 3% on average. Its competing phases and elements may have used any of our builds. Put on one zero, their energies agreed within 0.13 meV per atom in nine of ten, but about one magnetic run in fifty ended in another state."}, "notes": ["A learned potential took the relaxation's first steps, and DFT finished it. No distortion of lower symmetry was looked for, except any that an order of spins or orbitals brings, so the crystal may be unstable against one.", "The hull is built from a list of measured and predicted phases of these elements, in the same method. Most of those were relaxed by a learned potential and then loosely by DFT, which in a few left the potential's cell as it was.", "The cohesive energy is relative to free atoms, and not to free molecules.", "A label such as P1 counts that element's sites, in the structure's order.", "The formation energy is relative to black P (measured enthalpies usually start from red P or else from white P, which lies higher), N₂ molecules and Cl₂ molecules.", "In a crystal of molecules, the gap in r²SCAN+rVV10 was typically 35 to 45% narrower than by G₀W₀ in our tests."], "values": {"formation_energy_eV_per_atom": -0.781, "energy_above_hull_meV_per_atom": 18, "cohesive_energy_eV_per_atom": 3.17, "band_gap_eV": 3.42, "gap_is_direct": true, "least_direct_gap_eV": 3.42, "density_g_per_cm3": 2.01, "volume_Å3_per_atom": 25.53, "magnetic_order": "none", "dimensions_of_bonding": 0, "is_polar": true, "nearest_neighbours_Å": {"P–N": 1.55, "P–Cl": 1.98, "Cl–Cl": 3.04}, "neighbours": {"P1": "3 N at 1.60 Å and 1 Cl at 2.03 Å", "P2": "1 N at 1.55 Å and 3 Cl (1 at 1.98, 1 at 1.99 and 1 at 2.00 Å)", "N": "2 P at 1.55 and 1.60 Å (135° apart)", "Cl1": "6 Cl (3 at 3.04 and 3 at 3.13 Å)", "Cl2, Cl3, Cl4 and Cl5": "1 P at 1.98 to 2.03 Å"}, "lowest_mixture_of_other_formulas": [{"formula": "PNCl2", "space_group": "P4_1", "share_of_atoms": 0.556, "formation_energy_eV_per_atom": -0.78, "structure_is_from": "our own calculations"}, {"formula": "(PCl6)(P2NCl6)", "space_group": "P2_1/c", "share_of_atoms": 0.444, "formation_energy_eV_per_atom": -0.821, "structure_is_from": "the Materials Project"}], "energy_above_that_mixture_meV_per_atom": 18}, "structure": {"cell": {"a": 10.598, "c": 14.17}, "sites": [["P", "3a", 0, 0, 0], ["P", "9b", 0.021, 0.5441, 0.6849], ["N", "9b", 0.0536, 0.1616, 0.0362], ["Cl", "3a", 0, 0, 0.6249], ["Cl", "3a", 0, 0, 0.857], ["Cl", "9b", 0.0169, 0.729, 0.6714], ["Cl", "9b", 0.1751, 0.4106, 0.9012], ["Cl", "9b", 0.2153, 0.4466, 0.123]], "relaxed_in": "r²SCAN+rVV10", "before_relaxation": {"source": "a measured one from the Crystallography Open Database", "space_group": "R3", "cell": {"a": 10.6, "c": 14.167}, "sites": [["P", "3a", 0, 0, 0], ["P", "9b", 0.0218, 0.5437, 0.6845], ["N", "9b", 0.0535, 0.161, 0.0361], ["Cl", "3a", 0, 0, 0.6254], ["Cl", "3a", 0, 0, 0.8584], ["Cl", "9b", 0.0169, 0.7262, 0.6712], ["Cl", "9b", 0.1734, 0.4084, 0.902], ["Cl", "9b", 0.2142, 0.445, 0.1217]]}}, "measured": ["Measured at 100 K: a = 10.600 Å and c = 14.167 Å (Belaj, Acta Crystallographica B, 1992; COD 2100853). The relaxed volume is the same. In the measured cell, the relaxed fractional coordinates put every atom within 0.03 Å of its measured place."], "notes_on_the_results": {"notes": ["Through its 3 N and 1 Cl, P1 shares corners with 3 P (P–N–P 135°). Through its 1 N and 3 Cl, P2 shares a corner with 1 P (P–N–P 135°).", "The strongest bonds, judged by their lengths, form separate P₄N₃Cl₁₀ groups and single Cl atoms, and the shortest contact between those is Cl–Cl at 3.04 Å.", "The PNCl₂ in the mixture lies 26 meV per atom below a measured form, which is in space group Pnma (COD 1527202).", "Another structure of this formula, one from the Materials Project in space group P2/c, made of separate Cl and P₄N₃Cl₁₀ groups whose atoms are bonded differently, lies 11 meV per atom above the crystal.", "No moments survive from a start with parallel spins.", "The band gap is direct, at Γ."]}, "run_times": {"relaxation_and_ground_state": ["r²SCAN+rVV10 single point (18 atoms, 3×3×3 k-mesh, spin-polarised): 7 s on 16 vCPUs (Intel Xeon).", "r²SCAN+rVV10 relaxation, 2 runs (18 atoms): 17 s (108 k-points, 2 steps) and 29 s (3×3×3 k-mesh, 8 steps) on 16 vCPUs (Intel Xeon).", "r²SCAN+rVV10 single point with band energies (18 atoms, 3×3×3 k-mesh, bands at 34 k-points): 21 s on 16 vCPUs (Intel Xeon).", "r²SCAN+rVV10 single point with band energies (18 atoms, 3×3×3 k-mesh, bands at 10 k-points): 23 s on 4 vCPUs (Intel Xeon).", "Together these used 21 vCPU-minutes."]}}